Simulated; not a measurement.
{"material": "Pd₂Si on H-terminated diamond(111)", "family": "contacts to diamond", "design": {"semiconductor": "diamond", "face": "(111)", "contact": "Pd2Si", "termination": "H"}, "name": "Pd₂Si on H-terminated diamond(111)", "semiconductor": "diamond", "semiconductor_face": "(111)", "contact": "Pd2Si", "contact_structure": "Fe₂P type", "contact_space_group": "P-62m", "spin": "none, so any magnetic order is left out", "terminating_element": "H", "segregated_element": null, "method": "Periodic cells of alternating semiconductor and contact, each with two interfaces and its own orientation of the contact, which takes the strain. The learned potential PET-MAD chose each cell's endings and arrangement. Our DFT code then relaxed all but the semiconductor's middle in r²SCAN (PAW, 480 eV). A barrier joins r²SCAN's Fermi level to the bulk's HSE06 band edges through the electrostatic potential in that middle, with spin–orbit coupling in the valence edge. It and the interface energy are means of the cell's two interfaces. The interface energy is against the bulk semiconductor and the strained contact, whose strain energy is the learned potential's, at the chemical potentials given, which are in the middle of any range that is left free, and against the pure element for any added atoms. That with no reservoir has each cell at the potentials that favour it least, of those that the two crystals allow. A relaxation has settled once its forces are under 0.12 eV/Å and the next step promises under 0.03 eV, or once they are under 0.35 eV/Å and two steps have gained under 0.03 eV.", "check_against_measurements": {"summary": "This method failed its comparison with measurements on such contacts. Against published hole barriers of 38 contacts on bare or terminated diamond, it was 0.62 eV off (root mean square), and 0.31 eV too high on average. The difference between two contacts or terminations was 0.66 eV off, which ties with the 0.67 eV of predicting none. Compounds and interface energies are unchecked. That comparison came before terminated faces were made to keep their order, and a rerun of most of those cases was no better. The calculated gap is 5.30 eV, against a measured 5.47 (as quoted by Baumann and Nemanich, Journal of Applied Physics 83, 2072, 1998). So these values are this method's, and aren't known to be a real contact's.", "properties": {}}, "notes": ["with one cell, the barrier is that of the arrangement found, and another search could give a different one", "every interface is clean and at 0 K; the search lets the outer 3 to 4 Å of each crystal mix, which for a reactive metal can take up most or all of the contact, as that may be only 11 Å thick", "the search is short and can miss the lowest arrangement, and the barriers have no image lowering or band bending", "the k-mesh is shifted to leave out the zone's centre, so states at a band's very edge aren't sampled; a negative barrier means that the Fermi level lies in the band, and its size is rough", "VASP supplied the band edges' small steps from the k-mesh to the true extrema, and the spin–orbit shift", "each face has one terminating atom for each of its outer atoms, and the search favoured arrangements that keep that layer on it under the contact"], "caution": "Some of these results are doubtful; see the notes after them.", "electron_barrier_eV": 4.72, "hole_barrier_eV": 0.58, "hse06_band_gap_eV": 5.3, "interface_energy_J_per_m2": 0.31, "interface_energy_with_no_reservoir_J_per_m2": 0.42, "values_are": "means over the cells", "cells_without_a_result": 0, "barrier_standard_error_eV": 0.14, "barrier_standard_error_is": "from the 0.14 eV by which such a contact's cells usually scatter", "chemical_potentials_against_the_elements_eV": {"C": 0.0, "Pd": -0.52, "Si": -1.04}, "cells": [{"contact_face": "(0001)", "contact_strains_percent": [2.9, 2.9], "area_angstrom2": 38.4, "formula": "C140H14Pd27Si14", "electron_barrier_eV": 4.72, "hole_barrier_eV": 0.58, "interface_energy_J_per_m2": 0.31, "k_mesh": [6, 6, 1], "largest_force_eV_per_angstrom": 0.186, "relaxation_settled": true, "thickest_mixed_layer_angstrom": 0.0, "contact_atoms": 41, "contact_atoms_over_3.6_angstrom_from_the_semiconductors": 35, "structure_from_the_learned_potential": {"lattice_angstrom": [[-1.259, 6.541, 0.0], [-5.035, -4.361, 0.0], [-0.029, 2.877, 39.241]], "species": ["Pd", "Pd", "Pd", "Si", "Si", "Si", "Pd", "Pd", "Pd", "H", "H", "H", "H", "H", "H", "H", "C", "C", "C", "C", "C", "C", "C", "C", "C", "C", "C", "C", "C", "C", "C", "C", "C", "C", "C", "C", "C", "C", "C", "C", "C", "C", "C", "C", "C", "C", "C", "C", "C", "C", "C", "C", "C", "C", "C", "C", "C", "C", "C", "C", "C", "C", "C", "C", "C", "C", "C", "C", "C", "C", "C", "C", "C", "C", "C", "C", "C", "C", "C", "C", "C", "C", "C", "C", "C", "C", "C", "C", "C", "C", "C", "C", "C", "C", "C", "C", "C", "C", "C", "C", "C", "C", "C", "C", "C", "C", "C", "C", "C", "C", "C", "C", "C", "C", "C", "C", "C", "C", "C", "C", "C", "C", "C", "C", "C", "C", "C", "C", "C", "C", "C", "C", "C", "C", "C", "C", "C", "C", "C", "C", "C", "C", "C", "C", "C", "C", "C", "C", "C", "C", "C", "C", "C", "C", "C", "C", "H", "H", "H", "H", "H", "H", "H", "Pd", "Pd", "Pd", "Si", "Si", "Si", "Pd", "Pd", "Pd", "Pd", "Pd", "Pd", "Si", "Si", "Si", "Pd", "Pd", "Pd", "Pd", "Pd", "Pd", "Si", "Si", "Si", "Pd", "Pd", "Pd", "Pd", "Pd", "Pd", "Si", "Si"], "cartesian_positions_angstrom": [[-5.117, 0.617, -15.664], [-3.175, -2.375, -15.666], [-1.706, 1.805, -15.665], [-1.234, -0.711, -15.528], [-3.753, 2.195, -14.351], [-5.011, -1.439, -14.301], [-4.839, -3.843, -14.012], [-3.014, -0.087, -14.011], [-2.146, 3.977, -14.009], [-2.516, 0.009, -11.619], [-1.244, 6.545, -11.615], [-2.505, 4.362, -11.617], [-5.025, 0.005, -11.607], [-1.258, 2.173, -11.608], [-3.771, -2.167, -11.608], [-3.769, 2.182, -11.603], [-2.513, 0.004, -10.506], [-5.03, 0.005, -10.506], [-1.255, 2.185, -10.507], [-1.254, 6.546, -10.502], [-3.772, -2.177, -10.506], [-2.511, 4.365, -10.504], [-3.77, 2.186, -10.502], [-1.254, 0.732, -10.024], [-1.253, 5.091, -10.024], [-2.513, -1.451, -10.025], [-3.771, 0.731, -10.023], [-5.03, -1.45, -10.024], [-2.512, 2.912, -10.021], [-5.03, 2.911, -10.022], [-1.256, 0.73, -8.479], [-2.516, -1.45, -8.481], [-3.775, 0.73, -8.478], [-1.257, 5.091, -8.479], [-5.034, -1.451, -8.481], [-2.517, 2.912, -8.478], [-5.033, 2.912, -8.479], [-1.259, -0.724, -7.966], [-3.774, 3.64, -7.963], [-5.034, 1.459, -7.962], [-3.776, -0.726, -7.966], [-5.034, -2.904, -7.967], [-2.515, 1.457, -7.966], [-1.258, 3.636, -7.964], [-3.771, 3.637, -6.422], [-1.256, -0.726, -6.423], [-3.774, -0.724, -6.422], [-5.031, -2.904, -6.423], [-2.512, 1.455, -6.422], [-5.032, 1.454, -6.422], [-1.255, 3.636, -6.421], [-5.033, 0.003, -5.909], [-3.773, 2.182, -5.912], [-3.77, -2.178, -5.908], [-2.513, 4.363, -5.91], [-2.513, 0.001, -5.909], [-6.29, 2.18, -5.91], [-1.255, 2.184, -5.91], [-5.037, 0.006, -4.368], [-3.775, 2.186, -4.367], [-2.515, 4.368, -4.369], [-1.257, 2.187, -4.37], [-2.518, 0.003, -4.37], [-6.293, 2.184, -4.369], [-3.775, -2.174, -4.369], [-5.034, -1.448, -3.854], [-1.258, 5.095, -3.854], [-3.774, 0.73, -3.854], [-5.036, 2.913, -3.855], [-1.258, 0.731, -3.858], [-2.514, 2.912, -3.855], [-2.517, -1.448, -3.854], [-5.036, -1.454, -2.313], [-1.259, 5.088, -2.313], [-3.777, 0.727, -2.313], [-5.036, 2.907, -2.313], [-1.259, 0.727, -2.313], [-2.518, 2.907, -2.313], [-2.518, -1.454, -2.313], [-3.777, -0.727, -1.799], [-5.036, 1.454, -1.799], [-2.518, 1.454, -1.799], [-3.777, 3.634, -1.799], [-5.036, -2.907, -1.799], [-1.259, 3.634, -1.799], [-1.259, -0.727, -1.799], [-3.777, -0.727, -0.257], [-5.036, 1.454, -0.257], [-2.518, 1.454, -0.257], [-3.777, 3.634, -0.257], [-5.036, -2.907, -0.257], [-1.259, 3.634, -0.257], [-1.259, -0.727, -0.257], [-2.518, 0.0, 0.257], [-3.777, 2.18, 0.257], [-1.259, 2.18, 0.257], [-2.518, 4.361, 0.257], [-3.777, -2.18, 0.257], [-5.036, 0.0, 0.257], [-1.259, 6.541, 0.257], [-2.518, 0.0, 1.799], [-3.777, 2.18, 1.799], [-1.259, 2.18, 1.799], [-2.518, 4.361, 1.799], [-3.777, -2.18, 1.799], [-5.036, 0.0, 1.799], [-1.259, 6.541, 1.799], [-1.259, 0.727, 2.313], [-2.518, 2.907, 2.313], [-5.036, -1.454, 2.313], [-1.259, 5.088, 2.313], [-2.518, -1.454, 2.313], [-3.777, 0.727, 2.313], [-5.036, 2.907, 2.313], [-1.258, 0.729, 3.855], [-2.515, 2.911, 3.855], [-5.033, -1.45, 3.856], [-1.258, 5.089, 3.855], [-2.518, -1.452, 3.856], [-3.775, 0.732, 3.856], [-5.034, 2.908, 3.855], [-2.514, 1.459, 4.366], [-3.775, 3.634, 4.366], [-5.037, 1.456, 4.368], [-3.774, -0.724, 4.368], [-5.035, -2.905, 4.366], [-1.258, 3.638, 4.366], [-1.256, -0.726, 4.365], [-5.036, 1.458, 5.911], [-3.774, 3.636, 5.908], [-1.255, 3.636, 5.908], [-2.515, 1.458, 5.908], [-3.773, -0.723, 5.909], [-5.032, -2.906, 5.908], [-1.255, -0.724, 5.909], [-5.032, 0.003, 6.425], [-2.516, 4.362, 6.425], [-2.514, 0.004, 6.424], [-3.776, 2.182, 6.425], [-6.293, 2.183, 6.426], [-3.774, -2.176, 6.425], [-1.255, 2.182, 6.428], [-2.513, 0.004, 7.971], [-3.773, 2.184, 7.973], [-5.032, 0.003, 7.973], [-2.511, 4.366, 7.971], [-3.773, -2.174, 7.972], [0.005, 0.002, 7.972], [-1.252, 2.184, 7.981], [-2.514, 2.913, 8.455], [-5.033, 2.913, 8.456], [-2.511, -1.45, 8.449], [-3.772, 0.728, 8.455], [-1.254, 5.091, 8.452], [-1.253, 0.728, 8.456], [-5.028, -1.446, 8.458], [-5.038, 2.912, 9.557], [-2.508, -1.461, 9.549], [-3.752, 0.715, 9.556], [-1.248, 5.092, 9.552], [-2.524, 2.908, 9.567], [-1.255, 0.745, 9.568], [-5.024, -1.439, 9.57], [-0.913, 0.32, 11.949], [-3.039, 2.795, 11.95], [-4.865, -0.964, 11.951], [-5.037, 1.443, 12.243], [-2.52, -1.463, 12.288], [-1.261, 2.17, 13.466], [-1.733, 4.687, 13.6], [-3.204, 0.505, 13.604], [-3.883, -3.042, 13.602], [-2.946, 2.759, 15.251], [-4.946, -1.025, 15.25], [-0.927, 0.417, 15.25], [-2.52, -1.462, 15.33], [-5.036, 1.444, 15.341], [-1.261, 2.169, 16.922], [-1.755, 4.723, 16.925], [-3.224, 0.466, 16.924], [-3.842, -3.043, 16.925], [-2.956, 2.754, 18.588], [-4.943, -1.018, 18.589], [-0.922, 0.41, 18.591], [-2.52, -1.463, 18.593], [-5.037, 1.443, 18.594], [-1.262, 2.17, 20.254], [-1.756, 4.72, 20.253], [-3.226, 0.466, 20.255], [-3.841, -3.043, 20.254], [-2.948, 2.756, 21.927], [-4.947, -1.028, 21.929], [-0.928, 0.415, 21.926], [-2.522, -1.464, 21.856], [-5.038, 1.441, 21.846]]}, "structure_relaxed_in_r2scan": {"lattice_angstrom": [[-1.259, 6.541, 0.0], [-5.035, -4.361, 0.0], [-0.029, 2.884, 39.239]], "species": ["Pd", "Pd", "Pd", "Si", "Si", "Si", "Pd", "Pd", "Pd", "H", "H", "H", "H", "H", "H", "H", "C", "C", "C", "C", "C", "C", "C", "C", "C", "C", "C", "C", "C", "C", "C", "C", "C", "C", "C", "C", "C", "C", "C", "C", "C", "C", "C", "C", "C", "C", "C", "C", "C", "C", "C", "C", "C", "C", "C", "C", "C", "C", "C", "C", "C", "C", "C", "C", "C", "C", "C", "C", "C", "C", "C", "C", "C", "C", "C", "C", "C", "C", "C", "C", "C", "C", "C", "C", "C", "C", "C", "C", "C", "C", "C", "C", "C", "C", "C", "C", "C", "C", "C", "C", "C", "C", "C", "C", "C", "C", "C", "C", "C", "C", "C", "C", "C", "C", "C", "C", "C", "C", "C", "C", "C", "C", "C", "C", "C", "C", "C", "C", "C", "C", "C", "C", "C", "C", "C", "C", "C", "C", "C", "C", "C", "C", "C", "C", "C", "C", "C", "C", "C", "C", "C", "C", "C", "C", "C", "C", "H", "H", "H", "H", "H", "H", "H", "Pd", "Pd", "Pd", "Si", "Si", "Si", "Pd", "Pd", "Pd", "Pd", "Pd", "Pd", "Si", "Si", "Si", "Pd", "Pd", "Pd", "Pd", "Pd", "Pd", "Si", "Si", "Si", "Pd", "Pd", "Pd", "Pd", "Pd", "Pd", "Si", "Si"], "cartesian_positions_angstrom": [[-5.109, 0.631, -15.658], [-3.159, -2.38, -15.646], [-1.709, 1.787, -15.645], [-1.227, -0.714, -15.509], [-3.748, 2.197, -14.411], [-5.008, -1.442, -14.408], [-4.822, -3.826, -14.018], [-3.047, -0.083, -14.02], [-2.127, 3.954, -14.02], [-2.525, -0.003, -11.623], [-1.264, 6.554, -11.623], [-2.515, 4.361, -11.622], [-5.04, -0.0, -11.612], [-1.257, 2.189, -11.613], [-3.777, -2.186, -11.612], [-3.778, 2.182, -11.607], [-2.522, 0.004, -10.51], [-5.037, 0.001, -10.509], [-1.261, 2.183, -10.51], [-1.257, 6.543, -10.51], [-3.78, -2.179, -10.51], [-2.519, 4.361, -10.51], [-3.778, 2.181, -10.506], [-1.258, 0.728, -10.028], [-1.261, 5.088, -10.026], [-2.52, -1.45, -10.028], [-3.78, 0.73, -10.023], [-5.038, -1.452, -10.023], [-2.52, 2.908, -10.025], [-5.035, 2.908, -10.024], [-1.262, 0.723, -8.473], [-2.514, -1.455, -8.473], [-3.777, 0.726, -8.474], [-1.261, 5.089, -8.472], [-5.037, -1.455, -8.472], [-2.521, 2.908, -8.474], [-5.036, 2.907, -8.471], [-1.258, -0.727, -7.96], [-3.778, 3.634, -7.961], [-5.035, 1.451, -7.965], [-3.775, -0.728, -7.964], [-5.039, -2.91, -7.963], [-2.519, 1.453, -7.963], [-1.26, 3.634, -7.963], [-3.777, 3.635, -6.423], [-1.26, -0.724, -6.421], [-3.777, -0.727, -6.422], [-5.038, -2.907, -6.422], [-2.52, 1.454, -6.421], [-5.037, 1.456, -6.424], [-1.26, 3.637, -6.422], [-5.036, 0.002, -5.908], [-3.78, 2.182, -5.91], [-3.776, -2.183, -5.907], [-2.52, 4.362, -5.908], [-2.517, 0.0, -5.906], [-6.295, 2.181, -5.906], [-1.26, 2.182, -5.907], [-5.035, 0.001, -4.363], [-3.775, 2.182, -4.367], [-2.517, 4.361, -4.366], [-1.259, 2.179, -4.365], [-2.517, 0.002, -4.365], [-6.292, 2.182, -4.366], [-3.776, -2.181, -4.365], [-5.034, -1.457, -3.853], [-1.26, 5.091, -3.852], [-3.773, 0.727, -3.851], [-5.036, 2.908, -3.854], [-1.257, 0.725, -3.853], [-2.515, 2.908, -3.851], [-2.518, -1.453, -3.855], [-5.036, -1.454, -2.313], [-1.259, 5.088, -2.313], [-3.777, 0.727, -2.313], [-5.036, 2.907, -2.313], [-1.259, 0.727, -2.313], [-2.518, 2.907, -2.313], [-2.518, -1.454, -2.313], [-3.777, -0.727, -1.799], [-5.036, 1.454, -1.799], [-2.518, 1.454, -1.799], [-3.777, 3.634, -1.799], [-5.036, -2.907, -1.799], [-1.259, 3.634, -1.799], [-1.259, -0.727, -1.799], [-3.777, -0.727, -0.257], [-5.036, 1.454, -0.257], [-2.518, 1.454, -0.257], [-3.777, 3.634, -0.257], [-5.036, -2.907, -0.257], [-1.259, 3.634, -0.257], [-1.259, -0.727, -0.257], [-2.518, 0.0, 0.257], [-3.777, 2.18, 0.257], [-1.259, 2.18, 0.257], [-2.518, 4.361, 0.257], [-3.777, -2.18, 0.257], [-5.036, 0.0, 0.257], [-1.259, 6.541, 0.257], [-2.518, 0.0, 1.799], [-3.777, 2.18, 1.799], [-1.259, 2.18, 1.799], [-2.518, 4.361, 1.799], [-3.777, -2.18, 1.799], [-5.036, 0.0, 1.799], [-1.259, 6.541, 1.799], [-1.259, 0.727, 2.313], [-2.518, 2.907, 2.313], [-5.036, -1.454, 2.313], [-1.259, 5.088, 2.313], [-2.518, -1.454, 2.313], [-3.777, 0.727, 2.313], [-5.036, 2.907, 2.313], [-1.256, 0.727, 3.851], [-2.516, 2.906, 3.851], [-5.035, -1.454, 3.853], [-1.258, 5.088, 3.851], [-2.518, -1.456, 3.854], [-3.777, 0.729, 3.855], [-5.033, 2.908, 3.852], [-2.514, 1.453, 4.365], [-3.773, 3.631, 4.366], [-5.035, 1.455, 4.368], [-3.776, -0.725, 4.367], [-5.033, -2.908, 4.368], [-1.258, 3.634, 4.364], [-1.258, -0.726, 4.368], [-5.032, 1.458, 5.909], [-3.773, 3.634, 5.908], [-1.253, 3.639, 5.907], [-2.515, 1.455, 5.909], [-3.775, -0.726, 5.91], [-5.031, -2.908, 5.912], [-1.254, -0.725, 5.91], [-5.03, 0.006, 6.422], [-2.513, 4.363, 6.421], [-2.514, -0.0, 6.421], [-3.774, 2.181, 6.424], [-6.29, 2.18, 6.423], [-3.773, -2.179, 6.423], [-1.254, 2.185, 6.424], [-2.516, -0.0, 7.972], [-3.775, 2.182, 7.974], [-5.033, 0.003, 7.972], [-2.513, 4.364, 7.972], [-3.772, -2.181, 7.972], [0.003, 0.001, 7.972], [-1.255, 2.181, 7.983], [-2.516, 2.91, 8.461], [-5.034, 2.909, 8.462], [-2.514, -1.455, 8.452], [-3.775, 0.727, 8.458], [-1.254, 5.089, 8.457], [-1.256, 0.724, 8.46], [-5.028, -1.45, 8.456], [-5.03, 2.913, 9.565], [-2.514, -1.453, 9.553], [-3.784, 0.732, 9.561], [-1.254, 5.084, 9.56], [-2.503, 2.913, 9.576], [-1.255, 0.715, 9.574], [-5.034, -1.452, 9.571], [-0.901, 0.298, 11.974], [-3.078, 2.803, 11.974], [-4.853, -0.943, 11.972], [-5.04, 1.443, 12.358], [-2.52, -1.459, 12.369], [-1.257, 2.17, 13.463], [-1.738, 4.673, 13.599], [-3.192, 0.506, 13.601], [-3.882, -3.028, 13.612], [-2.93, 2.751, 15.245], [-4.949, -0.999, 15.255], [-0.942, 0.401, 15.252], [-2.543, -1.462, 15.366], [-5.058, 1.458, 15.359], [-1.245, 2.164, 16.924], [-1.759, 4.71, 16.941], [-3.227, 0.485, 16.94], [-3.843, -3.042, 16.934], [-2.944, 2.754, 18.596], [-4.946, -1.004, 18.596], [-0.937, 0.401, 18.596], [-2.538, -1.468, 18.596], [-5.049, 1.457, 18.596], [-1.244, 2.163, 20.268], [-1.759, 4.71, 20.251], [-3.227, 0.485, 20.251], [-3.843, -3.043, 20.258], [-2.929, 2.749, 21.948], [-4.949, -1.0, 21.939], [-0.941, 0.4, 21.941], [-2.542, -1.462, 21.825], [-5.058, 1.457, 21.833]]}}], "notes_on_the_results": {"notes": ["at hole barriers under 0.59 eV the Fermi level is inside r²SCAN's own valence band, whose holes may hold the barrier up", "the search could add or remove atoms at the chemical potentials given, as if from a reservoir, and the interface energy includes what that gained; had the two crystals been their only source, with pure elements left over, the same cells would give 0.42 J/m², or less if those elements reacted in turn"]}, "run_times": ["structure search with the learned potential PET-MAD (195 atoms): 1,156 s on 16 vCPUs (AMD EPYC).", "r²SCAN relaxation in our DFT code (195 atoms): 297 s on 16 vCPUs (Intel Xeon).", "r²SCAN single point in our DFT code (195 atoms): 676 s on 16 vCPUs (AMD EPYC)."]}